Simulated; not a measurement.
{"formula": "BaSrZr2O6", "space_group": "Cmmm", "property": "spin–orbit splittings at the band edges", "method": {"name": "r²SCAN with spin–orbit coupling", "program": "dft", "known_error": "In our tests on 11 semiconductors with no atom heavier than tellurium, r²SCAN's split-off energies were typically 5% under the measured ones (in Carrier and Wei, arXiv:cond-mat/0403409), while its gaps are usually too narrow, and its spin splittings have had only one test against measurement (Sakano et al., arXiv:1205.3005)."}, "notes": ["The bands, and so the gap, were made self-consistent with spin–orbit coupling, with no atom moved.", "The crystal has an inversion, which with time reversal keeps every level twofold, so no band's spins are split.", "Coordinates of k are in the reciprocal axes of the conventional cell.", "The remaining notes are on the crystal's structure and ground state.", "The gap in r²SCAN is typically 20 to 30% too narrow, by our tests."], "caution": "Some of these results are doubtful; see the notes after them.", "values": {"r²SCAN_gap_without_the_coupling_eV": 3.74, "r²SCAN_gap_with_the_coupling_eV": 3.72, "valence_top_at": "zone-boundary point k = (0, 0, 0.5)", "conduction_bottom_at": "Γ", "valence_spin_splitting_meV": 0, "valence_spin_splitting_coefficient_α_eV_Å": 0, "conduction_spin_splitting_meV": 0, "conduction_spin_splitting_coefficient_α_eV_Å": 0}, "structure": {"cell": {"a": 8.279, "b": 8.332, "c": 4.196}, "sites": [["Ba", "2a", 0, 0, 0], ["Sr", "2b", 0.5, 0, 0], ["Zr", "4f", 0.25, 0.25, 0.5], ["O", "4e", 0.25, 0.25, 0], ["O", "4h", 0.2881, 0, 0.5], ["O", "4j", 0, 0.218, 0.5]], "relaxed_in": "r²SCAN", "starting_structure": "a calculated one from the Materials Project"}, "ground_state": {"method": "r²SCAN", "program": "dft", "energy_above_hull_meV_per_atom": 22, "magnetic_order": "none"}, "notes_on_the_results": {"notes": ["Without the coupling, the valence edge at the zone-boundary point k = (0, 0, 0.5) has three levels within 60 meV. With it, the second pair of levels there lies 37 meV lower than the first, and the third 61 meV lower. The closest fit to one threefold level has a split-off energy of 8.2 meV. That doesn't count as a value, since unrelated levels can fit so small an energy by chance.", "Without the coupling, the conduction edge at Γ has three levels within 258 meV. With it, the second pair of levels there lies 70 meV higher than the first, and the third 276 meV higher. The closest fit to one threefold level has a split-off energy of 78 meV. That doesn't count as a value, since unrelated levels can fit an energy so far under their spread by chance."]}, "run_times": {"this_property": ["r²SCAN+SOC single point with band energies (10 atoms, 64 k-points, with a search for the band edges over many further k-points): 11 s on 16 vCPUs (AMD EPYC)."]}}